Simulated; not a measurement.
{"formula": "LaGaSb2", "space_group": "C222_1", "property": "Mössbauer parameters", "of": {"nucleus": "121Sb"}, "method": {"name": "r²SCAN+rVV10", "program": "dft", "known_error": "In our tests its isomer shifts missed 16 measured ones by 0.5 mm/s on average, and its quadrupole couplings missed 83 measured ones of various elements, three of them Sb's, by 10% in the median."}, "notes": ["The parameters are for atoms at rest. Velocities are for the γ ray of 37.13 keV. The coupling is eQVzz, for the ground level's tabulated quadrupole moment Q of −543 mb (Stone, IAEA, INDC(NDS)-0833, 2021). A site's number counts its element's sites in the structure's order.", "The isomer shift is against InSb, from the density at the nucleus by a straight line that is fitted to the measured shifts of 16 sites. In our tests that line put InSb itself at +0.47 mm/s, and not at zero. How well it ranks similar crystals hasn't been tested.", "Spin–orbit coupling is left out, which can move the gradients at and beside Sb. In our tests it moved some heavy elements' by next to nothing, and Bi's in Bi₂Se₃ by over half."], "values": {"sites": {"Sb1": {"isomer_shift_mm_per_s": 0.65, "quadrupole_coupling_mm_per_s": 6.23, "Vzz_1e21_V_per_m2": -14.2, "asymmetry": 0.2, "Vzz_axis": "at 88° to its shortest bond (to Ga)"}, "Sb2": {"isomer_shift_mm_per_s": -1.05, "quadrupole_coupling_mm_per_s": 19.5, "Vzz_1e21_V_per_m2": -44.5, "asymmetry": 0.02, "Vzz_axis": "along b"}}, "mean_isomer_shift_mm_per_s": -0.2}, "structure": {"cell": {"a": 4.353, "b": 23.051, "c": 4.392}, "sites": [["La", "4b", 0, 0.1368, 0.25], ["Ga", "4a", 0.1496, 0, 0], ["Sb", "4b", 0, 0.413, 0.25], ["Sb", "4b", 0, 0.7504, 0.25]], "relaxed_in": "r²SCAN+rVV10", "starting_structure": "a calculated one from the Materials Project"}, "ground_state": {"method": "r²SCAN+rVV10", "program": "dft", "energy_above_hull_meV_per_atom": 35, "magnetic_order": "none"}, "notes_on_the_results": {"notes": ["By Löwdin's projections, Sb1's valence shell holds 1.50 s and 3.58 p electrons, of which the p orbital along the axis of Vzz holds 1.29 electrons, and the two across it 1.15 each on average; Sb2's valence shell holds 1.66 s and 3.38 p electrons, of which the p orbital along the axis of Vzz holds 1.41 electrons, and the two across it 0.99 each on average. These counts move charge from anions to cations, so they compare only between sites with like neighbours, and to about 0.03 electron. In our tests such counts followed large changes of a gradient, but not always those of about 10%. In a few test crystals an s electron was worth about −19 mm/s of shift, and a p electron +1."]}, "run_times": {"this_property": ["r²SCAN+rVV10 single point with electric field gradients, 2 runs (8 atoms): 23 s (880 k-points) and 48 s (1,980 k-points) on 16 vCPUs (Intel Xeon).", "r²SCAN+rVV10 single point (8 atoms, 480 k-points): 21 s on 16 vCPUs (AMD EPYC).", "Together these used 25 vCPU-minutes."]}}